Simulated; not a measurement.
{"formula": "Cr3Ni13", "space_group": "Amm2", "property": "a calculation that gave no result", "of": {"calculation": "magnetocrystalline anisotropy", "settings": {"functional": "r2SCAN", "self-consistent": false}}, "method": {"name": "magnetocrystalline anisotropy, for the crystal as relaxed in r²SCAN", "program": "dft"}, "notes": ["The remaining notes are on the crystal's structure and ground state.", "r²SCAN puts the magnetic metals Cr, Fe and Co too low in energy beside many of their compounds, so one that has been made can seem unstable, most of all where that element is among its competing phases.", "r²SCAN can give a metal moments that are too large, or that the real one lacks, and can choose the wrong order."], "caution": "The crystal's structure or ground state is in some doubt; see the notes after the results.", "structure": {"cell": {"a": 7.038, "b": 7.058, "c": 7.039}, "sites": [["Cr", "2a", 0, 0, 0], ["Cr", "4c", 0.2539, 0, 0.2593], ["Ni", "2a", 0, 0, 0.5079], ["Ni", "2b", 0.5, 0, 0.0037], ["Ni", "2b", 0.5, 0, 0.5075], ["Ni", "4c", 0.2513, 0, 0.7543], ["Ni", "4d", 0, 0.2496, 0.2538], ["Ni", "4e", 0.5, 0.2528, 0.2564], ["Ni", "8f", 0.2521, 0.2503, 0.0066]], "relaxed_in": "r²SCAN", "starting_structure": "a calculated one from the Alexandria database"}, "ground_state": {"method": "r²SCAN", "program": "dft", "energy_above_hull_meV_per_atom": 51, "magnetic_order": "ferrimagnetic", "kind_of_order_is_decided_in_this_method": false}, "notes_on_the_results": {"notes": ["The anisotropy is not settled, since the spins' response to spin–orbit coupling comes out unstable. An unstable response may be the method's fault, or the calculated collinear order may be no minimum.", "The remaining notes are on the crystal's structure and ground state.", "The magnetic order is undecided, since most of the net moment is that of Cr spins, alone or in chains or layers, on which the other spins' couplings largely cancel, and no order was obtained that differs only in that these alternate.", "A non-collinear magnetic order, of which none was calculated, is likely to be lower.", "In its magnetic order, a distortion shifts atoms by up to 0.04 Å, which is averaged out in the structure that is given."]}, "run_times": {"this_calculation": ["r²SCAN single point with force-theorem magnetic anisotropy, stopped by an error, 3 runs (16 atoms, 216 k-points, spin-polarised): 2.1 to 16 min each on 16 vCPUs, summing to 22 min."]}}